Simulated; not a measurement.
{"formula": "MgTaIr2", "space_group": "Pmmm", "property": "relaxed structure and formation energy", "method": {"name": "r²SCAN", "program": "dft", "known_error": "On alloys and other crystals with few anions or none in our tests, it missed measured formation enthalpies by 0.05 eV per atom and volumes by 1.5% on average. Its competing phases and elements may have used any of our builds. Put on one zero, their energies agreed within 0.13 meV per atom in nine of ten, but about one magnetic run in fifty ended in another state."}, "notes": ["A learned potential took the relaxation's first steps, and DFT finished it. No distortion of lower symmetry was looked for, except any that an order of spins or orbitals brings, so the crystal may be unstable against one.", "The values with spin–orbit coupling rest on a further run, with no atom moved. All the others leave it out.", "The hull is built from a list of measured and predicted phases of these elements, in the same method. Most of those were relaxed by a learned potential and then loosely by DFT, which in a few left the potential's cell as it was.", "In our tests the cohesive energies of 22 transition metals missed by 0.4 eV per atom on average, and a compound carries its elements' errors in proportion.", "The states at the Fermi level are averaged over about 0.1 eV.", "The formation energy is relative to hcp Mg, bcc Ta and fcc Ir."], "structure": {"cell": {"a": 2.98, "b": 3.459, "c": 6.022}, "sites": [["Mg", "1a", 0, 0, 0], ["Ta", "1c", 0, 0, 0.5], ["Ir", "2t", 0.5, 0.5, 0.2537]], "relaxed_in": "r²SCAN", "before_relaxation": {"source": "a calculated one from the Alexandria database", "space_group": "Pmmm", "cell": {"a": 2.972, "b": 3.54, "c": 6.021}, "sites": [["Mg", "1a", 0, 0, 0], ["Ta", "1c", 0, 0, 0.5], ["Ir", "2t", 0.5, 0.5, 0.2531]]}}, "values": {"formation_energy_eV_per_atom": -0.624, "energy_above_hull_meV_per_atom": 52, "cohesive_energy_eV_per_atom": 6.6, "band_gap_eV": 0.0, "states_at_fermi_level_per_eV_per_atom": 0.46, "unenhanced_sommerfeld_coefficient_mJ_per_K2_per_mol_of_atoms": 1.08, "density_g_per_cm3": 15.77, "volume_Å3_per_atom": 15.52, "magnetic_order": "none", "formation_energy_with_spin_orbit_eV_per_atom": -0.616, "band_gap_with_spin_orbit_eV": 0.0, "states_at_fermi_level_with_spin_orbit_per_eV_per_atom": 0.48, "dimensions_of_bonding": 3, "is_polar": false, "nearest_neighbours_Å": {"Ta–Ir": 2.72, "Mg–Ir": 2.75}, "neighbours": {"Mg": "8 Ir at 2.75 Å, 2 Mg at 2.98 Å and 2 Ta at 3.01 Å", "Ta": "8 Ir at 2.72 Å, 4 Ta (2 at 2.98 and 2 at 3.46 Å) and 2 Mg at 3.01 Å", "Ir": "4 Ta at 2.72 Å, 4 Mg at 2.75 Å and 4 Ir (1 at 2.97, 2 at 2.98 and 1 at 3.06 Å)"}, "lowest_mixture_of_other_formulas": [{"formula": "Mg2TaIr3", "space_group": "Cmmm", "share_of_atoms": 0.75, "formation_energy_eV_per_atom": -0.649, "structure_is_from": "Alexandria"}, {"formula": "TaIr", "space_group": "Cmcm", "share_of_atoms": 0.25, "formation_energy_eV_per_atom": -0.652, "structure_is_by_analogy": true}], "energy_above_that_mixture_meV_per_atom": 26}, "notes_on_the_results": {"notes": ["The crystal lies 52 meV per atom above another structure of this formula, one from OQMD in space group I4/mmm. That structure has a formation energy of −0.676 eV per atom and 15.4 Å³ per atom, and is listed with 4 atoms in its primitive cell. On its own mesh of k-points, that structure's gap is zero in r²SCAN.", "The TaIr in the mixture lies 11 meV per atom below a measured form, which is in space group Pmma (COD 1523600).", "No lower state came from starting with parallel or opposed spins."]}, "run_times": {"relaxation_and_ground_state": ["The learned potential PET-MAD, first guess at the structure, which DFT may not use (4 atoms): 12 s on 4 vCPUs (Intel Xeon).", "r²SCAN single point, 13 runs: from 4 s (4 atoms, 504 k-points, light settings) to 31 s (8 atoms, 252 k-points, spin-polarised, light settings) on 4 vCPUs (Intel Xeon), summing to 2.5 min.", "r²SCAN relaxation (4 atoms, 576 k-points, 6 steps): 13 s on 4 vCPUs (Intel Xeon).", "r²SCAN relaxation (4 atoms, 3,328 k-points, 5 steps): 24 s on 16 vCPUs (Intel Xeon).", "r²SCAN single point with band energies (4 atoms, 700 k-points, bands at 559 k-points): 12 s on 4 vCPUs (Intel Xeon).", "r²SCAN single point with density of states (4 atoms, 2,744 k-points): 26 s on 4 vCPUs (Intel Xeon).", "r²SCAN+SOC single point with density of states (4 atoms, 2,744 k-points): 37 s on 16 vCPUs (Intel Xeon).", "Together these used 31 vCPU-minutes."]}}